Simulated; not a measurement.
{"formula": "Cu2TiSn", "space_group": "P4/mmm", "property": "relaxed structure and formation energy", "method": {"name": "r²SCAN", "program": "dft", "known_error": "On alloys and other crystals with few anions or none in our tests, it missed measured formation enthalpies by 0.05 eV per atom and volumes by 1.5% on average. Its competing phases and elements may have used any of our builds. Put on one zero, their energies agreed within 0.13 meV per atom in nine of ten, but about one magnetic run in fifty ended in another state."}, "notes": ["A learned potential took the relaxation's first steps, and DFT finished it. No distortion of lower symmetry was looked for, except any that an order of spins or orbitals brings, so the crystal may be unstable against one.", "The values with spin–orbit coupling rest on a further run, with no atom moved and the spins started along c. All the others leave it out.", "The hull is built from a list of measured and predicted phases of these elements, in the same method. Most of those were relaxed by a learned potential and then loosely by DFT, which in a few left the potential's cell as it was.", "In our tests the cohesive energies of 22 transition metals missed by 0.4 eV per atom on average, and a compound carries its elements' errors in proportion.", "The states at the Fermi level are averaged over about 0.1 eV.", "r²SCAN puts grey tin, the reference for Sn, about 0.1 eV per atom too far below white tin, the metal (against the real difference in Mehl et al., arXiv:2010.07168). So a metal's formation energy can be about 0.1 eV too high for each Sn atom, as our fit to measured intermetallics also finds, with a wide scatter. That changes its energy above the hull only where elemental Sn is a competing phase."], "caution": "Some of these results are doubtful; see the notes after them.", "values": {"formation_energy_eV_per_atom": -0.12, "energy_above_hull_meV_per_atom": 64, "cohesive_energy_eV_per_atom": 4.05, "band_gap_eV": 0.0, "states_at_fermi_level_per_eV_per_atom": 0.42, "unenhanced_sommerfeld_coefficient_mJ_per_K2_per_mol_of_atoms": 0.98, "density_g_per_cm3": 7.93, "volume_Å3_per_atom": 15.38, "magnetic_order": "antiferromagnetic", "kind_of_order_is_decided_in_this_method": true, "net_moment_μB_per_formula_unit": 0.0, "formation_energy_with_spin_orbit_eV_per_atom": -0.119, "band_gap_with_spin_orbit_eV": 0.0, "states_at_fermi_level_with_spin_orbit_per_eV_per_atom": 0.41, "dimensions_of_bonding": 3, "is_polar": false, "nearest_neighbours_Å": {"Cu–Sn": 2.79, "Cu–Ti": 2.79}, "neighbours": {"Cu": "4 Ti at 2.79 Å, 4 Sn at 2.79 Å and 4 Cu at 2.80 Å [cuboctahedron]", "Ti": "8 Cu at 2.79 Å and 4 Sn at 2.80 Å [cuboctahedron]", "Sn": "8 Cu at 2.79 Å and 4 Ti at 2.80 Å [cuboctahedron]"}, "shortest_distances_of_other_pairs_Å": {"Ti–Ti": 3.92, "Sn–Sn": 3.92}, "lowest_mixture_of_other_formulas": [{"formula": "Cu", "share_of_atoms": 0.5}, {"formula": "Ti6Sn5", "space_group": "P6_3/mmc", "share_of_atoms": 0.344, "formation_energy_eV_per_atom": -0.397, "structure_is_from": "the Materials Project"}, {"formula": "Ti2Sn3", "space_group": "Cmce", "share_of_atoms": 0.156, "formation_energy_eV_per_atom": -0.303, "structure_is_from": "the Materials Project"}], "energy_above_that_mixture_meV_per_atom": 64}, "structure": {"cell": {"a": 3.959, "c": 3.923}, "sites": [["Cu", "2e", 0, 0.5, 0.5], ["Ti", "1a", 0, 0, 0], ["Sn", "1c", 0.5, 0.5, 0]], "relaxed_in": "r²SCAN", "before_relaxation": {"source": "a calculated one from the Alexandria database", "space_group": "P4/mmm", "cell": {"a": 3.973, "c": 3.985}, "sites": [["Cu", "2e", 0, 0.5, 0.5], ["Ti", "1a", 0, 0, 0], ["Sn", "1c", 0.5, 0.5, 0]]}}, "notes_on_the_results": {"notes": ["The formation energy is relative to fcc Cu, ω-Ti (lower in r²SCAN than its usual form) and grey Sn.", "Another structure of this formula, one from the Materials Project in space group Fm-3m, lies 58 meV per atom above the crystal.", "Only some starts reach its moments, and DFT often gives such a metal moments that the real one lacks, so this one's may not be real."]}, "run_times": {"relaxation_and_ground_state": ["The learned potential PET-MAD, first guess at the structure, which DFT may not use (4 atoms): 14 s on 4 vCPUs (AMD EPYC).", "r²SCAN single point, 14 runs: from 4 s (4 atoms, 600 k-points, light settings) to 19 s (8 atoms, 320 k-points, spin-polarised, light settings) on 4 vCPUs (AMD EPYC), summing to 2.1 min.", "r²SCAN single point (8 atoms, 12×12×12 k-mesh, spin-polarised): 13 s on 16 vCPUs (AMD EPYC).", "r²SCAN relaxation, 3 runs (4 atoms, 588 k-points): from 11 s (6 steps) to 16 s (spin-polarised, 4 steps) on 4 vCPUs (AMD EPYC), summing to 40 s.", "r²SCAN relaxation, 3 runs: from 9 s (4 atoms, 3,528 k-points, 4 steps) to 35 s (8 atoms, 12×12×12 k-mesh, spin-polarised, 5 steps) on 16 vCPUs (AMD EPYC), summing to 55 s.", "r²SCAN single point with band energies (8 atoms, 12×12×12 k-mesh, bands at 163 k-points, spin-polarised): 24 s on 16 vCPUs (AMD EPYC).", "r²SCAN single point with density of states (8 atoms, 6×6×6 k-mesh, 12×12×12 k-mesh for the density of states, spin-polarised): 10 s on 16 vCPUs (AMD EPYC).", "r²SCAN+SOC single point with density of states (8 atoms, 6×6×6 k-mesh, 12×12×12 k-mesh for the density of states): 26 s on 16 vCPUs (AMD EPYC).", "Together these used 46 vCPU-minutes."]}}